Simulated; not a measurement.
{"formula": "K2Na2TeS", "space_group": "P4mm", "property": "refractive index and optical absorption", "method": {"name": "r²SCAN+rVV10 by independent particles, moved to HSE06's gap, without excitons, local fields, phonons or spin–orbit coupling", "program": "dft", "known_error": "In our tests on 54 crystals with direct gaps over 1.2 eV, it missed the refractive index measured below the gap by 3% on average, while Abbe numbers were about a quarter too high, and absorption near the edge was often only half the measured."}, "notes": ["If p, d or f levels of Te form a band edge, spin–orbit coupling mixes them, which can shrink the spread between polarisations.", "The onsets share the error of HSE06's gap. In our tests on 150 semiconductors to which it gave 1 to 4 eV, HSE06 missed the measured gap by 0.3 eV on average, and was up to about 1 eV too narrow in ionic ones.", "The remaining notes are on the crystal's structure and ground state.", "The gap in r²SCAN+rVV10 is typically 20 to 30% too narrow, by our tests.", "With spin–orbit coupling a gap in r²SCAN+rVV10 is usually too narrow, so it needn't be nearer the real one than the gap without."], "caution": "Some of these results are doubtful; see the notes after them.", "values": {"refractive_index_at_long_wavelengths": 1.96, "electronic_permittivity": 3.83, "refractive_index_at_589_nm": 2.06, "refractive_index_at_589_nm_by_polarisation": {"across c": 2.05, "along c": 2.09}, "birefringence_at_long_wavelengths": 0.035, "birefringence_at_589_nm": 0.041, "abbe_number": 12, "onset_of_direct_absorption_at_1_per_μm_eV": 2.92, "onset_above_band_gap_eV": 0.07, "onset_of_direct_absorption_at_10_per_μm_eV": 4.17, "direct_absorption_at_589_nm_per_μm": 0, "efficiency_of_an_ideal_solar_cell_0.5_μm_thick_by_direct_absorption_percent": 5.1}, "structure": {"cell": {"a": 4.772, "c": 7.825}, "sites": [["K", "1a", 0, 0, 0], ["K", "1b", 0.5, 0.5, 0.2908], ["Na", "2c", 0.5, 0, 0.681], ["Te", "1a", 0, 0, 0.4362], ["S", "1b", 0.5, 0.5, 0.8785]], "relaxed_in": "r²SCAN+rVV10", "starting_structure": "a calculated one from the Open Quantum Materials Database"}, "ground_state": {"method": "r²SCAN+rVV10", "program": "dft", "energy_above_hull_meV_per_atom": 36, "magnetic_order": "none"}, "notes_on_the_results": {"notes": ["Every transition is moved up by 0.33 eV, which makes the least direct gap 2.85 eV, as in HSE06. That is also its band gap.", "The transition across r²SCAN+rVV10's least direct gap, at Γ, is allowed: its Kane energy 2|p|²/m is 2.54 eV, as a mean over polarisations (3.8 across c and 0.00 along c). That is summed over the 2 transitions within about 0.03 eV of the lowest.", "Some polarisation reaches 1 per μm at 2.89 eV, and at 3.32 eV all of them do, a spread of 0.43 eV. By axis, it is first reached at 2.89 eV across c and 3.32 eV along c.", "Up to 10 eV, the mean ε₂, smoothed by 0.1 eV, has a peak of 8.9 at 5.4 eV.", "Sunlight (AM1.5G) offers 2.7 mA/cm² above the band gap of 2.85 eV, of which a film 500 nm thick on a mirror, with no reflection at its front, absorbs 2.2. With only the radiative loss of a perfect absorber with that gap, a film's efficiency would be 5.1%.", "Spin–orbit coupling, which is left out, narrows the least direct gap by 0.24 eV, and may move the onsets by as much. The Abbe number would be lower, with the edge so near to blue light."]}, "run_times": {"this_property": ["HSE06 single point with band energies (6 atoms, 75 k-points, bands at 3 k-points): 8 s on 16 vCPUs (Intel Xeon).", "r²SCAN+rVV10 single point with independent-particle optics (6 atoms, 100 k-points, 50-point k-mesh for the optics, 61 bands, k·p interpolation between the k-points): 33 s on 4 vCPUs (Intel Xeon).", "r²SCAN+rVV10 single point with independent-particle optics (6 atoms, 100 k-points, 1 k-point for the optics, 14 empty bands): 19 s on 4 vCPUs (Intel Xeon).", "Together these used 5.6 vCPU-minutes."]}}